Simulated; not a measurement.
{"formula": "Ni5Si", "space_group": "Cm", "property": "magnetic ground state among collinear orders", "method": {"name": "r²SCAN", "program": "dft", "known_error": "On metals of V to Ni other than oxides and halides in our tests, it told rightly whether a magnet has a net moment or is an antiferromagnet in 82 of 96, made strong magnets' net moments 14% too large on average, and gave moments to 13 of 22 that have no magnetic order. Its competing phases and elements may have used any of our builds. Put on one zero, their energies agreed within 0.13 meV per atom in nine of ten, but about one magnetic run in fifty ended in another state."}, "notes": ["The moments are spins alone, and a site's is that within a sphere whose radius is about 0.4 of its atom's shortest bond.", "A label such as Ni1 counts that element's sites, in the structure's order.", "Moments that are too large can reverse the polarisation's sign, as they do in iron.", "In our tests r²SCAN made most magnetic metals' net moments too large, a few by over half. A weak moment can be several times too large, and even a large one may not be real."], "caution": "Some of these results are doubtful; see the notes after them.", "structure": {"cell": {"a": 9.028, "b": 2.541, "c": 5.734, "beta": 106.6}, "sites": [["Ni", "2a", 0, 0, 0], ["Ni", "2a", 0.0346, 0, 0.5944], ["Ni", "2a", 0.3171, 0, 0.6771], ["Ni", "2a", 0.3625, 0, 0.245], ["Ni", "2a", 0.6574, 0, 0.34], ["Si", "2a", 0.7021, 0, 0.9244]], "relaxed_in": "r²SCAN", "starting_structure": "a calculated one from the Alexandria database"}, "values": {"magnetic_order": "ferromagnetic", "kind_of_order_is_decided_in_this_method": false, "net_moment_μB_per_formula_unit": 1.59, "magnetisation_T": 0.29, "site_moments_μB": {"Ni1": 0.24, "Ni2": 0.35, "Ni3": 0.29, "Ni4": 0.22, "Ni5": 0.65}, "spin_polarisation_at_fermi_level_percent": -54, "list_of_orders": [{"order": "parallel spins", "energy_meV_per_magnetic_atom": 0}, {"order": "spins opposed in all of the Ni3–Ni4 pairs at 3.16 Å and none of the Ni2–Ni5 pairs at 3.30 Å (0.3 to 0.6 μB on only 4/5 of the Ni)", "energy_meV_per_magnetic_atom": 0.7}, {"order": "spins opposed in all of the Ni1–Ni2 pairs at 2.43 Å and all of the Ni2–Ni5 pairs at 3.30 Å (0.2 to 0.6 μB on only 4/5 of the Ni)", "energy_meV_per_magnetic_atom": 4.4}]}, "ground_state": {"method": "r²SCAN", "program": "dft", "energy_above_hull_meV_per_atom": 108}, "notes_on_the_results": {"notes": ["By their coarse meshes of k-points, the list's energies can be several meV off.", "The polarisation is averaged over about 0.1 eV, and is negative since it favours the minority spin.", "Another structure of this formula, one from Alexandria in space group Cmmm, lies 79 meV per atom below the crystal.", "The magnetic order is undecided, since the lowest states are too close to rank with confidence. One of them has opposed spins and no net moment, and the values are for another.", "No state is clearly lower than this one, of those found from 33 collinear starts. The list's distances and energies, per magnetic atom, are from rougher runs with fewer k-points, on the structure relaxed from parallel spins. With the two compared states relaxed and with the full k-points, the best other state lies 0.2 meV per magnetic atom lower. That is so slight that parallel spins are shown by convention. The list leaves out further states, from +7.1 up. The atoms that count as magnetic here are 2/5 of the Ni."]}}